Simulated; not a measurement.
{"formula": "CaY2S4", "space_group": "Pnma", "property": "vacancy", "of": {"defect": "S vacancy", "site": ["S", "4c", 0.0288, 0.25, 0.8824], "charge": 0}, "method": {"name": "r²SCAN supercell, relaxed in a fixed cell", "program": "dft", "known_error": "In 25 pure metals the vacancy's energy was 0.3 eV from the measured one on average and up to 1.1 eV off, and five vacancies other than O's in compounds with a gap were 0.2 to 1.1 eV too low; no alloy or metallic compound was checked, and of magnetic compounds only two oxides, whose O vacancies were 0.3 and 0.9 eV too high."}, "notes": ["It is in a supercell of 84 atoms that repeats every 11.7 Å.", "In the compound the chemical potential of S is at most its element's, and wherever it is lower, the vacancy costs less by as much.", "This functional tends to spread electrons that may really be localised, with a distortion and a deep level, and no starting structure was made to localise a single one.", "Only the neutral defect was calculated, though in a crystal with a gap a charged one may cost less.", "An element's sites are numbered in the order in which the structure lists them.", "The remaining notes are on the crystal's structure and ground state.", "The gap in r²SCAN is typically 20 to 30% too narrow, by our tests."], "caution": "The crystal's structure or ground state is in some doubt; see the notes after the results.", "structure": {"cell": {"a": 12.997, "b": 3.898, "c": 13.133}, "sites": [["Ca", "4c", 0.1298, 0.25, 0.0819], ["Y", "4c", 0.3541, 0.25, 0.2967], ["Y", "4c", 0.3917, 0.25, 0.9168], ["S", "4c", 0.0288, 0.25, 0.8824], ["S", "4c", 0.2442, 0.25, 0.4744], ["S", "4c", 0.2821, 0.25, 0.737], ["S", "4c", 0.4672, 0.25, 0.1173]], "relaxed_in": "r²SCAN", "starting_structure": "a calculated one from the Materials Project"}, "values": {"formation_energy_with_its_atom_put_in_its_element_eV": 4.59, "the_same_with_no_atom_moved_eV": 5.01, "element_as": "orthorhombic S₈ (space group Fddd)", "change_of_net_moment_muB": null}, "ground_state": {"method": "r²SCAN", "program": "dft", "energy_above_hull_meV_per_atom": 0, "magnetic_order": "none"}, "notes_on_the_results": {"notes": ["Of the sites that DFT relaxed, the cheapest is S1.", "Relaxing moves the nearest atoms: 2 Y by 0.10 Å outwards; 3 Ca by 0.13 Å outwards on average.", "It has a moment of 0.89 μB. This cell's electrons don't divide between the spins in whole numbers, as a lone defect's would, so its moment is unsure. The crystal's gap in r²SCAN is 1.93 eV, and the vacancy leaves 1.0 electrons in it, about 1.5 eV above the valence band, and 1.0 electrons in the conduction band or near it. Electrons or holes crowd the band of so small a cell, and an estimate of that, 0.27 eV, has been taken off the energy. Even so, the vacancy's energy can lie 0.5 eV from a lone one's.", "A learned potential (PET-OMat) gave DFT its first guesses, and found no other low minimum by pushing the atoms around this vacancy. Also relaxed: S3, 0.07 eV higher (its largest move is S's 0.17 Å and its highest filled level lies about 2.2 eV above the valence band); S2, 0.14 eV higher (its largest move is S's 0.12 Å and its highest filled level lies about 2.2 eV above the valence band); S4, 0.37 eV higher (its largest move is Y's 0.13 Å and its highest filled level lies about 2.1 eV above the valence band).", "The remaining notes are on the crystal's structure and ground state.", "Learned potentials relaxed some other structures of this formula and put them higher, and DFT didn't calculate them, so one may still be lower."]}, "run_times": {"this_property": ["The learned potential PET-OMat, relaxations of a supercell with a vacancy (83 atoms, 4 defect positions): 53 s on 16 vCPUs (AMD EPYC).", "r²SCAN relaxation in a fixed cell, 9 runs (4 k-points): from 29 s (83 atoms, 5 steps) to 2.0 min (83 atoms, spin-polarised, 8 steps) on 16 vCPUs (AMD EPYC), summing to 8.8 min.", "r²SCAN single point, 16 runs (83 atoms, spin-polarised): from 24 s (4 k-points) to 74 s (8 k-points) on 16 vCPUs, summing to 14 min.", "r²SCAN single point, 2 runs (28 atoms): 26 s (12 k-points) and 41 s (24 k-points) on 4 vCPUs (Intel Xeon).", "Together these used 6.5 vCPU-hours.", "Its runs, timed or not, include those on the perfect crystal, but not any shared ones behind its element's energy."]}}